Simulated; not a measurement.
{"formula": "In2GaF5", "space_group": "P4/mmm", "property": "Bader charges", "method": {"name": "r²SCAN, with Bader's analysis of the density", "program": "our DFT code", "known_error": "In our tests on over 100 crystals, our DFT code's and VASP's mean charges of an element differed by 0.01 e in the median, and by about 0.3 e at most, in perchlorates, where our DFT code's match a calculation with all the electrons."}, "notes": ["A Bader charge is not an oxidation state: in a salt it's usually smaller, and in an alloy it also counts how the atoms share the space.", "Our own script averages the atoms' charges, and gives any maximum of the density on a bond between two like atoms of a non-metal or metalloid to those atoms.", "The remaining notes are on the crystal's structure and ground state.", "The gap of a halide in r²SCAN is typically 25 to 35% too narrow, by our tests."], "caution": "The crystal's structure or ground state is in some doubt; see the notes after the results.", "structure": {"cell": {"a": 6.175, "c": 3.893}, "sites": [["In", "2e", 0, 0.5, 0.5], ["Ga", "1a", 0, 0, 0], ["F", "1b", 0, 0, 0.5], ["F", "4j", 0.2143, 0.2143, 0]], "relaxed_in": "r²SCAN", "starting_structure": "a calculated one, made by putting other elements into a structure from the Materials Project or the Crystallography Open Database and relaxing it with the learned potential PET-OMat"}, "values": {"mean_charges_e": {"In": 0.94, "Ga": 2.18, "F": -0.81}, "mean_basin_volumes_Å3": {"In": 28.7, "Ga": 6.4, "F": 14.9}}, "ground_state": {"method": "r²SCAN", "program": "our DFT code", "energy_above_hull_meV_per_atom": 77, "magnetic_order": "none"}, "notes_on_the_results": {"notes": ["The basins leave out 7% of the cell, where the density is under 0.001 electrons per bohr³.", "The remaining notes are on the crystal's structure and ground state.", "Another structure of this formula, one from Alexandria in space group C2/c, lies 55 meV per atom below the crystal."]}, "run_times": {"this_property": ["Our DFT code, r²SCAN single point with Bader charges (8 atoms, 250 k-points): 6 s on 4 vCPUs (AMD EPYC)."]}}